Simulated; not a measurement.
{"formula": "Li4CoAlO6", "space_group": "C2", "property": "magnetic ground state among collinear orders", "method": {"name": "r²SCAN+U (U = 2.3 eV on Co)", "program": "dft", "known_error": "On oxides and halides with a U in our tests, it told rightly whether a magnet has a net moment or is an antiferromagnet in 158 of 184, missed measured ordered moments by 0.3 μB on average, and gave an order to 10 of 11 that really have none. Its competing phases and elements may have used any of our builds. Put on one zero, their energies agreed within 0.13 meV per atom in nine of ten, but about one magnetic run in fifty ended in another state."}, "notes": ["The moments are spins alone, and a site's is that within a sphere whose radius is about 0.4 of its atom's shortest bond.", "A label such as O2 counts that element's sites, in the structure's order.", "In our tests on oxides, the gap in r²SCAN with a U missed measured ones by 0.5 eV on average, and was about as often too wide as too narrow."], "caution": "Some of these results are doubtful; see the notes after them.", "structure": {"cell": {"a": 4.87, "b": 8.443, "c": 4.975, "beta": 109.21}, "sites": [["Li", "2a", 0, 0, 0], ["Li", "2a", 0, 0.3223, 0], ["Li", "2a", 0, 0.6434, 0], ["Li", "2b", 0, 0.1593, 0.5], ["Co", "2b", 0, 0.4913, 0.5], ["Al", "2b", 0, 0.8243, 0.5], ["O", "4c", 0.2138, 0.6567, 0.7262], ["O", "4c", 0.2415, 0.479, 0.2805], ["O", "4c", 0.2477, 0.8405, 0.277]], "relaxed_in": "r²SCAN+U (U = 2.3 eV on Co)", "starting_structure": "a calculated one from the Open Quantum Materials Database"}, "values": {"magnetic_order": "antiferromagnetic", "kind_of_order_is_decided_in_this_method": true, "net_moment_μB_per_formula_unit": 0.0, "site_moments_μB": {"Co": [1.71, -1.71], "O2": [0.04, -0.04]}, "list_of_orders": [{"order": "the ground state's order (spins opposed in none of the Co–Co pairs at 4.87 Å, all at 4.98 Å and all at 5.70 Å)", "energy_meV_per_magnetic_atom": -0.7}, {"order": "parallel spins", "energy_meV_per_magnetic_atom": 0}, {"order": "spins opposed in 2/3 of the Co–Co pairs at 4.87 Å, all at 4.98 Å and none at 5.70 Å", "energy_meV_per_magnetic_atom": 3.6}, {"order": "spins opposed in 2/3 of the Co–Co pairs at 4.87 Å, all at 4.98 Å and half at 5.70 Å", "energy_meV_per_magnetic_atom": 3.8}]}, "ground_state": {"method": "r²SCAN+U", "program": "dft", "energy_above_hull_meV_per_atom": 35}, "notes_on_the_results": {"notes": ["By their coarse meshes of k-points, the list's energies can be several meV off.", "Spins are parallel out to 4.87 Å, and opposed in all of the Co–Co pairs at 4.98 Å and in all at 5.70 Å. The spins form alternating (001) layers, 4.7 Å apart.", "This is the lowest state found from 12 collinear starts. The list's distances and energies, per Co, are from rougher runs with fewer k-points, on the structure relaxed from parallel spins. With the full k-points, and relaxed only where that promised a gain, this state lies 0.7 meV per Co below parallel spins. Relaxing this order promised next to no gain, so its structure is the one to which the parallel start relaxed. The list leaves out further states, from +4.0 up.", "The electrons with a U may settle in several states, and this is the lowest that a search found in this cell."]}}